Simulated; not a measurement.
{"material": "amorphous SiO₂/largely crystalline HfO₂ with an oxide layer of 75% Ce and 25% Ac", "family": "dipole layers between amorphous silica and largely crystalline hafnia", "design": {"dopant": "Ac", "codopant": "Ce", "share": 75}, "added_cations_1e14_per_cm2": {"Ac": 1.81, "Ce": 5.44}, "method": "Learned potentials made this structure. NEP89 quenched the two films, and PET-MAD relaxed them, and then, with every mass set to 25 u, melted the middle of the stack at 5000 K, held it at 3200 K for 4.5 ps, cooled it to 1400 K in 9 ps and then to 100 K, and relaxed it. r²SCAN at 500 eV (PAW, Γ point, dipole correction) then relaxed it for up to 12 steps, towards 0.12 eV/Å. Atoms tagged 0 stayed where the potentials put them, and those tagged 2 moved as one body. The undoped stacks' and crystalline oxides' values were calculated beforehand in the DFT code, with the same PAW files. A threshold shift is the vacuum step of a blank, which is the same stack with a layer of HfO₂, less this stack's.", "check_against_measurements": "This method missed its check: for six elements, differences between mean shifts were 0.32 V off, where 0.25 was allowed and predicting no change gives 0.44. That supports a large change's direction, and not its size. The other quantities are unchecked. No measured shift was compared for Ac. No measured shift was compared for Ce.", "limits": "There is no silicon channel, gate metal or fixed charge, and the layer was put at the interface by hand. The potentials have no explicit long-range electrostatics. PET-MAD's energies favour large dipoles more than r²SCAN's do, so it probably exaggerates differences between layers. The slab's free faces can set its gap. The melt's height is fixed by an assumed volume for each oxide, which the added thickness mostly repeats.", "note": "This is one small glass. Its step scatters from glass to glass by 0.6 to 1.2 V, depending on the layer, so only the mean of many is a prediction. A state's shares are as the DFT code divides it among the atoms, and another division would give other shares.", "zero_of_the_shifts": "The blank only adds HfO₂ to HfO₂, which should shift nothing, yet its vacuum step lies 0.26 ± 0.05 V from that of the stack with no layer, for an unknown cause. So the zero of these shifts is unsure by about that much, and those from the blank were mostly more negative than the measured ones.", "threshold_shift_of_all_cells_V": {"mean": -0.595, "standard_error": 0.069, "cells": 121, "mean_from_the_stack_with_no_layer": -0.328}, "r2SCAN": {"vacuum_step_hafnia_less_silica_eV": -1.455, "slab_gap_eV": 1.645, "highest_filled_state_shares": {"Si": 0.02, "O": 0.94, "Hf": 0.01, "Ce": 0.03, "Ac": 0.0}, "lowest_empty_state_shares": {"Si": 0.0, "O": 0.04, "Hf": 0.0, "Ce": 0.96, "Ac": 0.0}, "threshold_shift_V": -0.073, "largest_force_left_eV_per_angstrom": 0.88, "dopants": {"Ac": {"effective_coordination_number": 5.77, "oxygen_bond_angstrom": 2.575, "share_of_its_oxygens_on_Si": 0.17, "share_of_its_oxygens_on_Hf": 0.58}, "Ce": {"effective_coordination_number": 4.68, "oxygen_bond_angstrom": 2.218, "share_of_its_oxygens_on_Si": 0.4, "share_of_its_oxygens_on_Hf": 0.3}}, "Si_O_Si_bridges": 42, "oxygens_on_one_Si": 12, "O_O_bonds": 0}, "structure_from_the_learned_potentials": {"cell_angstrom": [10.5, 10.5, 30.0], "elements": "Si O O O O O O O O O Si O Si O O Si Si Si O O O O Si O O O O O Si O O Si O O O Si Si O O O O O O O O Si O Si O O Si Si Si O Si Si Si Si O O Si O O Si O O O Si O O Si O O O Hf Hf Hf O O Hf Hf O O O O Hf O O O Hf O O Hf O O O Hf O O Hf Hf Hf O Hf O O O O Hf O Hf O O O Hf Hf O O O O Hf O Hf O Hf O O O O Hf O O O O O O O Hf O O O O Hf Hf O O O O Ce O O Ce Ce Ac O O O O Ce Ce Ce O O O Ac O O", "tags": "10111111100010110000100100100100111111000100100010111111100011001100011121121111111122221112121212122121122122222111212221212212122211211121122211111111111111111111111", "positions_angstrom": [[2.758, 3.852, 17.554], [1.604, 3.578, 8.816], [8.845, 1.522, 10.12], [9.864, 4.409, 10.166], [7.586, 4.917, 11.508], [8.116, 9.605, 9.95], [7.477, 0.415, 12.166], [5.192, 4.396, 10.508], [5.655, 9.668, 10.826], [5.848, 6.997, 9.178], [1.526, 3.075, 7.282], [8.261, 9.441, 5.551], [8.701, 1.41, 11.766], [1.726, 1.472, 7.217], [9.748, 6.23, 12.138], [2.234, 1.354, 14.224], [8.939, 3.014, 6.197], [4.393, 4.19, 7.224], [9.164, 0.213, 7.674], [5.529, 4.785, 6.166], [4.546, 1.611, 10.531], [5.599, 0.946, 6.38], [9.341, 0.075, 6.057], [2.121, 0.625, 12.734], [7.541, 5.536, 7.736], [2.897, 3.779, 6.619], [3.533, 3.477, 12.349], [0.413, 10.182, 5.795], [8.28, 0.438, 8.995], [3.663, 1.127, 14.982], [4.138, 5.215, 8.457], [7.196, 8.347, 6.184], [1.689, 5.131, 10.927], [7.564, 8.327, 12.348], [0.775, 10.372, 10.425], [0.953, 0.955, 11.631], [1.732, 9.317, 9.639], [1.294, 0.467, 15.262], [1.435, 9.415, 8.035], [3.192, 10.084, 6.147], [8.231, 4.339, 5.494], [10.05, 0.793, 12.433], [5.116, 2.912, 7.92], [6.744, 0.899, 8.71], [8.48, 6.68, 9.839], [7.1, 5.345, 6.176], [7.702, 2.66, 7.221], [7.386, 6.855, 8.679], [3.132, 9.77, 10.333], [7.171, 6.848, 5.496], [0.894, 3.871, 10.241], [4.827, 5.803, 9.767], [4.758, 3.067, 11.4], [8.593, 2.799, 12.552], [4.543, 0.01, 10.002], [8.95, 5.556, 10.91], [7.202, 9.507, 11.324], [1.708, 10.411, 6.778], [7.702, 8.119, 7.713], [9.097, 1.572, 5.406], [7.348, 3.841, 12.706], [1.919, 7.287, 12.346], [4.488, 10.1, 8.376], [6.295, 1.896, 7.518], [1.47, 7.724, 9.866], [6.051, 2.904, 12.395], [5.653, 8.899, 6.201], [4.717, 10.113, 6.767], [10.487, 3.394, 6.708], [1.043, 2.488, 11.081], [2.189, 6.694, 10.891], [3.781, 6.65, 10.639], [4.666, 6.021, 24.594], [1.301, 7.974, 18.904], [2.342, 4.386, 20.456], [6.104, 9.524, 23.067], [10.088, 2.456, 18.764], [0.809, 6.557, 14.706], [3.682, 5.92, 20.735], [7.789, 0.732, 20.487], [5.338, 9.552, 19.044], [8.857, 4.073, 18.556], [1.188, 0.738, 18.78], [6.356, 6.056, 20.806], [2.224, 6.023, 24.543], [0.854, 2.523, 23.062], [9.916, 9.522, 24.594], [4.99, 0.774, 22.776], [3.557, 2.695, 20.546], [5.086, 2.346, 19.316], [6.314, 9.617, 20.901], [10.238, 7.773, 22.779], [7.666, 7.441, 17.113], [4.991, 7.772, 22.781], [9.07, 7.806, 18.61], [10.24, 4.274, 22.778], [10.346, 9.454, 19.141], [2.224, 2.523, 24.535], [4.055, 7.961, 19.306], [8.77, 4.271, 24.171], [6.107, 2.522, 23.072], [7.789, 4.246, 20.377], [9.916, 6.022, 24.594], [7.957, 7.607, 20.496], [6.432, 0.866, 18.895], [4.99, 4.271, 22.78], [2.265, 0.77, 22.58], [6.342, 2.417, 20.97], [0.855, 6.023, 23.068], [2.224, 9.526, 24.541], [3.518, 4.27, 24.168], [7.475, 2.525, 24.55], [7.518, 4.268, 22.587], [6.584, 7.892, 18.916], [5.176, 6.113, 19.143], [2.413, 7.581, 20.501], [7.517, 0.778, 22.587], [1.029, 2.59, 20.894], [7.517, 7.772, 22.586], [4.665, 9.522, 24.592], [3.518, 0.771, 24.166], [1.148, 6.0, 20.885], [6.104, 6.021, 23.07], [10.103, 8.983, 14.214], [3.519, 7.771, 24.169], [7.474, 9.526, 24.541], [8.971, 9.397, 20.713], [2.268, 4.274, 22.582], [1.346, 9.57, 20.891], [8.769, 7.772, 24.17], [9.918, 2.521, 24.591], [10.238, 0.772, 22.776], [9.122, 0.633, 18.917], [9.631, 2.203, 16.793], [4.665, 2.52, 24.594], [7.605, 8.818, 15.685], [8.867, 5.899, 20.629], [2.235, 0.985, 20.508], [7.475, 6.024, 24.543], [8.87, 2.513, 20.54], [1.577, 2.816, 14.148], [2.267, 7.772, 22.586], [0.855, 9.523, 23.066], [8.77, 0.772, 24.17], [3.487, 6.29, 14.273], [3.474, 4.968, 18.538], [7.426, 4.522, 14.152], [4.472, 9.078, 14.184], [2.349, 4.768, 13.777], [1.4, 3.689, 18.553], [10.33, 9.513, 17.075], [2.319, 8.202, 14.184], [2.732, 10.48, 16.975], [0.712, 6.486, 17.064], [6.243, 6.024, 17.287], [2.354, 8.482, 16.324], [6.102, 4.075, 19.014], [8.888, 6.191, 16.176], [9.464, 0.194, 15.673], [9.028, 7.343, 13.819], [5.777, 10.363, 14.868], [2.261, 4.559, 16.224], [7.228, 1.22, 15.46], [3.842, 0.358, 19.461], [7.626, 3.823, 16.401], [4.872, 9.906, 17.074], [3.733, 2.547, 17.63]]}, "structure_after_r2SCAN": {"cell_angstrom": [10.5, 10.5, 30.0], "elements": "Si O O O O O O O O O Si O Si O O Si Si Si O O O O Si O O O O O Si O O Si O O O Si Si O O O O O O O O Si O Si O O Si Si Si O Si Si Si Si O O Si O O Si O O O Si O O Si O O O Hf Hf Hf O O Hf Hf O O O O Hf O O O Hf O O Hf O O O Hf O O Hf Hf Hf O Hf O O O O Hf O Hf O O O Hf Hf O O O O Hf O Hf O Hf O O O O Hf O O O O O O O Hf O O O O Hf Hf O O O O Ce O O Ce Ce Ac O O O O Ce Ce Ce O O O Ac O O", "tags": "10111111100010110000100100100100111111000100100010111111100011001100011121121111111122221112121212122121122122222111212221212212122211211121122211111111111111111111111", "positions_angstrom": [[2.492, 4.172, 17.41], [1.604, 3.578, 8.816], [8.827, 1.536, 10.104], [9.843, 4.375, 10.013], [7.553, 4.843, 11.302], [8.108, 9.606, 9.933], [7.436, 0.396, 12.135], [5.116, 4.404, 10.526], [5.626, 9.646, 10.803], [5.848, 6.997, 9.178], [1.526, 3.075, 7.282], [8.261, 9.441, 5.551], [8.641, 1.403, 11.738], [1.726, 1.472, 7.217], [9.782, 6.042, 12.051], [1.956, 1.398, 14.176], [8.939, 3.014, 6.197], [4.393, 4.19, 7.224], [9.164, 0.213, 7.674], [5.529, 4.785, 6.166], [4.514, 1.611, 10.542], [5.599, 0.946, 6.38], [9.341, 0.075, 6.057], [2.023, 0.641, 12.7], [7.541, 5.536, 7.736], [2.897, 3.779, 6.619], [3.436, 3.479, 12.341], [0.413, 10.182, 5.795], [8.28, 0.438, 8.995], [3.354, 1.158, 14.963], [4.138, 5.215, 8.457], [7.196, 8.347, 6.184], [1.665, 5.114, 10.876], [7.573, 8.233, 12.201], [0.727, 10.368, 10.386], [0.873, 0.958, 11.58], [1.71, 9.32, 9.629], [0.934, 0.581, 15.168], [1.435, 9.415, 8.035], [3.192, 10.084, 6.147], [8.231, 4.339, 5.494], [9.988, 0.784, 12.394], [5.116, 2.912, 7.92], [6.744, 0.899, 8.71], [8.527, 6.695, 9.792], [7.1, 5.345, 6.176], [7.702, 2.66, 7.221], [7.386, 6.855, 8.679], [3.104, 9.775, 10.33], [7.171, 6.848, 5.496], [0.858, 3.858, 10.199], [4.818, 5.808, 9.762], [4.684, 3.076, 11.412], [8.533, 2.801, 12.518], [4.525, 0.014, 9.997], [8.941, 5.493, 10.792], [7.176, 9.49, 11.292], [1.708, 10.411, 6.778], [7.702, 8.119, 7.713], [9.097, 1.572, 5.406], [7.316, 3.886, 12.598], [1.908, 7.197, 12.326], [4.488, 10.1, 8.376], [6.295, 1.896, 7.518], [1.436, 7.73, 9.862], [5.989, 2.953, 12.403], [5.653, 8.899, 6.201], [4.717, 10.113, 6.767], [10.487, 3.394, 6.708], [0.979, 2.495, 11.057], [2.166, 6.678, 10.842], [3.758, 6.675, 10.603], [4.374, 6.318, 24.46], [1.194, 8.386, 18.71], [2.049, 4.689, 20.307], [5.813, 9.821, 22.933], [9.832, 2.727, 18.676], [0.62, 6.733, 14.49], [3.414, 6.175, 20.599], [7.505, 1.005, 20.349], [5.067, 9.839, 18.921], [8.591, 4.355, 18.45], [0.921, 1.033, 18.714], [6.07, 6.351, 20.689], [1.933, 6.32, 24.409], [0.563, 2.82, 22.928], [9.625, 9.82, 24.46], [4.698, 1.071, 22.642], [3.27, 3.02, 20.393], [4.806, 2.61, 19.18], [6.031, 9.92, 20.786], [9.947, 8.07, 22.645], [7.448, 7.787, 17.079], [4.7, 8.069, 22.646], [8.87, 8.076, 18.533], [9.949, 4.571, 22.644], [10.095, 9.73, 19.11], [1.933, 2.82, 24.401], [3.827, 8.251, 19.236], [8.479, 4.568, 24.037], [5.816, 2.82, 22.938], [7.497, 4.522, 20.243], [9.625, 6.319, 24.46], [7.675, 7.885, 20.405], [6.165, 1.136, 18.728], [4.699, 4.569, 22.646], [1.974, 1.068, 22.446], [6.067, 2.697, 20.83], [0.564, 6.321, 22.934], [1.933, 9.824, 24.406], [3.226, 4.568, 24.034], [7.184, 2.823, 24.416], [7.227, 4.565, 22.453], [6.331, 8.176, 18.832], [4.91, 6.401, 19.002], [2.173, 7.863, 20.378], [7.226, 1.075, 22.453], [0.74, 2.899, 20.761], [7.226, 8.07, 22.452], [4.374, 9.819, 24.457], [3.227, 1.068, 24.032], [0.872, 6.323, 20.722], [5.813, 6.319, 22.936], [9.317, 9.223, 14.448], [3.228, 8.068, 24.035], [7.183, 9.823, 24.406], [8.676, 9.689, 20.633], [1.976, 4.571, 22.447], [1.039, 9.857, 20.784], [8.478, 8.069, 24.036], [9.627, 2.818, 24.457], [9.947, 1.069, 22.642], [8.863, 0.874, 18.77], [9.432, 2.459, 16.709], [4.374, 2.817, 24.46], [7.147, 9.538, 16.198], [8.572, 6.175, 20.542], [1.988, 1.302, 20.397], [7.184, 6.321, 24.408], [8.584, 2.778, 20.405], [1.321, 2.868, 14.041], [1.976, 8.069, 22.451], [0.564, 9.82, 22.932], [8.479, 1.069, 24.036], [3.531, 6.13, 14.181], [3.101, 5.421, 18.316], [7.432, 4.74, 13.946], [4.706, 9.148, 13.984], [2.054, 4.806, 13.586], [1.149, 3.949, 18.415], [10.36, 9.78, 17.052], [2.89, 8.117, 13.994], [2.094, 10.338, 16.959], [0.512, 6.788, 16.868], [6.025, 6.352, 17.171], [2.234, 8.458, 16.086], [5.792, 4.385, 18.9], [8.62, 6.602, 15.96], [9.127, 0.478, 15.692], [9.07, 7.301, 13.645], [5.498, 10.802, 15.149], [1.952, 4.724, 16.022], [6.989, 1.703, 15.431], [3.618, 0.639, 19.462], [7.355, 4.19, 16.282], [4.368, 10.13, 17.025], [3.562, 2.956, 17.527]]}, "run_times": ["melt and quench of 2 cells with the learned potential PET-MAD, 64 runs (167 atoms): 2,176 to 5,663 s each on 4 vCPUs (AMD EPYC, Intel Xeon).", "r²SCAN relaxation, 126 runs (167 atoms): 623 to 8,731 s each on 16 vCPUs (AMD EPYC, Intel Xeon).", "HSE06 single point, 4 runs (167 atoms): 1,169 to 1,828 s each on 16 vCPUs (AMD EPYC, Intel Xeon).", "r²SCAN relaxation, with no result as it passed its time limit: 21,604 s on 16 vCPUs (Intel Xeon)."]}